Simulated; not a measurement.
{"formula": "C6H10S", "space_group": "C2/c", "property": "electric field gradients and quadrupole couplings", "method": {"name": "r²SCAN+rVV10", "program": "dft", "known_error": "In our tests on 74 crystals, 83 quadrupole couplings of various elements lay typically 10% from the measured ones, and within 25% four times in five, though small ones can be far off."}, "notes": ["The gradients are for atoms at rest. Vzz is the tensor's principal value of largest size. A coupling is the size of eQVzz/h, for the isotope's tabulated quadrupole moment Q (Stone, IAEA, INDC(NDS)-0833, 2021). A site's number counts its element's sites in the structure's order.", "Our tests had no ²H. Where water or a CH₃, NH₃ or NH₄ group turns, a measured coupling is an average, and can be far smaller.", "The remaining notes are on the crystal's structure and ground state.", "In a crystal of molecules, the gap in r²SCAN+rVV10 was typically 35 to 45% narrower than by G₀W₀ in our tests."], "structure": {"cell": {"a": 11.016, "b": 10.119, "c": 5.909, "beta": 102.84}, "sites": [["C", "8f", 0.0639, 0.2184, 0.0701], ["C", "8f", 0.1746, 0.2883, 0.2074], ["C", "8f", 0.1794, 0.4175, 0.2511], ["H", "8f", 0.0094, 0.2872, 0.5115], ["H", "8f", 0.0881, 0.1556, 0.9361], ["H", "8f", 0.1009, 0.4815, 0.1815], ["H", "8f", 0.2541, 0.2261, 0.2808], ["H", "8f", 0.238, 0.037, 0.6438], ["S", "4e", 0, 0.1026, 0.25]], "relaxed_in": "r²SCAN+rVV10", "starting_structure": "a measured one from the Crystallography Open Database"}, "values": {"sites": {"C1": {"Vzz_1e21_V_per_m2": 2.42, "asymmetry": 0.28}, "C2": {"Vzz_1e21_V_per_m2": 2.94, "asymmetry": 0.61}, "C3": {"Vzz_1e21_V_per_m2": 2.72, "asymmetry": 0.45}, "H1": {"Vzz_1e21_V_per_m2": 2.73, "asymmetry": 0.03, "isotope": "2H", "quadrupole_coupling_size_MHz": 0.188, "highest_NQR_line_MHz": 0.143}, "H2": {"Vzz_1e21_V_per_m2": 2.7, "asymmetry": 0.01, "isotope": "2H", "quadrupole_coupling_size_MHz": 0.187, "highest_NQR_line_MHz": 0.141}, "H3": {"Vzz_1e21_V_per_m2": 2.92, "asymmetry": 0.05, "isotope": "2H", "quadrupole_coupling_size_MHz": 0.202, "highest_NQR_line_MHz": 0.154}, "H4": {"Vzz_1e21_V_per_m2": 2.83, "asymmetry": 0.06, "isotope": "2H", "quadrupole_coupling_size_MHz": 0.196, "highest_NQR_line_MHz": 0.15}, "H5": {"Vzz_1e21_V_per_m2": 2.89, "asymmetry": 0.05, "isotope": "2H", "quadrupole_coupling_size_MHz": 0.2, "highest_NQR_line_MHz": 0.152}, "S": {"Vzz_1e21_V_per_m2": -25.8, "asymmetry": 0.6, "Vzz_axis": "at 90° to its shortest bond (to C)", "isotope": "33S", "quadrupole_coupling_size_MHz": 43.4, "highest_NQR_line_MHz": 22.9}}}, "ground_state": {"method": "r²SCAN+rVV10", "program": "dft", "energy_above_hull_meV_per_atom": 170, "magnetic_order": "none"}, "notes_on_the_results": {"notes": ["By Löwdin's projections, S's p orbital along the axis of Vzz holds 1.89 electrons, and the two across it 1.14 each on average. These counts move charge from anions to cations, so they compare only between sites with like neighbours, and to about 0.03 electron. In our tests such counts followed large changes of a gradient, but not always those of about 10%.", "The remaining notes are on the crystal's structure and ground state.", "Its volume ends 7% smaller than in the measured structure from which it began. The calculation leaves out thermal and zero-point expansion."]}, "run_times": {"this_property": ["r²SCAN+rVV10 single point with electric field gradients (34 atoms, 147 k-points): 10 s on 16 vCPUs (AMD EPYC).", "r²SCAN+rVV10 single point (34 atoms, 147 k-points): 12 s on 16 vCPUs (AMD EPYC).", "Together these used 5.9 vCPU-minutes."]}}